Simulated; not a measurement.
{"formula": "Cs2RbCd2Cl7", "space_group": "I4/mmm", "property": "Bader charges", "method": {"name": "r²SCAN+rVV10, with Bader's analysis of the density", "program": "our DFT code", "known_error": "In our tests on over 100 crystals, our DFT code's and VASP's mean charges of an element differed by 0.01 e in the median, and by about 0.3 e at most, in perchlorates, where our DFT code's match a calculation with all the electrons."}, "notes": ["A Bader charge is not an oxidation state: in a salt it's usually smaller, and in an alloy it also counts how the atoms share the space.", "Our own script averages the atoms' charges, and gives any maximum of the density on a bond between two like atoms of a non-metal or metalloid to those atoms.", "The remaining notes are on the crystal's structure and ground state.", "The gap of a halide in r²SCAN+rVV10 is typically 25 to 35% too narrow, by our tests."], "structure": {"cell": {"a": 5.208, "c": 27.023}, "sites": [["Cs", "4e", 0, 0, 0.1805], ["Rb", "2a", 0, 0, 0], ["Cd", "4e", 0, 0, 0.403], ["Cl", "2b", 0, 0, 0.5], ["Cl", "4e", 0, 0, 0.3077], ["Cl", "8g", 0, 0.5, 0.0914]], "relaxed_in": "r²SCAN+rVV10", "starting_structure": "a calculated one from the Alexandria database"}, "values": {"mean_charges_e": {"Cs": 0.87, "Rb": 0.89, "Cd": 1.23, "Cl": -0.73}, "mean_basin_volumes_Å3": {"Cs": 38.2, "Rb": 28.8, "Cd": 15.3, "Cl": 31.8}}, "ground_state": {"method": "r²SCAN+rVV10", "program": "our DFT code", "energy_above_hull_meV_per_atom": 10, "magnetic_order": "none"}, "notes_on_the_results": {"notes": ["The basins leave out 2% of the cell, where the density is under 0.001 electrons per bohr³."]}, "run_times": {"this_property": ["Our DFT code, r²SCAN+rVV10 single point with Bader charges (12 atoms, 100 k-points): 13 s on 4 vCPUs (AMD EPYC)."]}}